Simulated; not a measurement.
{"formula": "MgSnF6", "space_group": "P312", "property": "band gap under pressure", "method": {"name": "r²SCAN, from cells of slightly less and more volume with the shape and atoms relaxed, at 0 K", "program": "dft", "known_error": "In our tests of r²SCAN on nine mostly stiff crystals without moments, the gap's dE/d ln V was on average 1.0 eV from the measured one and its dE/dP 7 meV per GPa, though a soft crystal's error per GPa can be many times that."}, "notes": ["The slopes leave out spin–orbit coupling, which can change them.", "The remaining notes are on the crystal's structure and ground state.", "The gap of a halide in r²SCAN is typically 25 to 35% too narrow, by our tests."], "caution": "The crystal's structure or ground state is in some doubt; see the notes after the results.", "values": {"gap_slope_with_pressure_meV_per_GPa": 51.4, "gap_slope_with_log_volume_eV": -2.66, "least_direct_gap_slope_with_log_volume_eV": -3.28, "hydrostatic_bulk_modulus_GPa": 51.7}, "structure": {"cell": {"a": 4.941, "c": 4.707}, "sites": [["Mg", "1a", 0, 0, 0], ["Sn", "1d", "1/3", "2/3", 0.5], ["F", "6l", 0.0217, 0.3343, 0.2522]], "relaxed_in": "r²SCAN", "starting_structure": "a calculated one from the Alexandria database"}, "ground_state": {"method": "r²SCAN", "program": "dft", "energy_above_hull_meV_per_atom": 17, "band_gap_eV": 6.13, "band_gap_with_spin_orbit_eV": 6.12, "magnetic_order": "none"}, "notes_on_the_results": {"notes": ["With 2% less and more volume (steps of 0.02 in ln V), and the shape and atoms relaxed, the pressure changes by +1.08 and −0.99 GPa, which is a bulk modulus of 51.7 GPa. Each 1% of volume changes a by 0.42% and c by 0.16%.", "The r²SCAN gap changes by +52 meV when squeezed and by −54 meV when stretched, so dE/d ln V is −2.66 eV and dE/dP is 51.4 meV per GPa.", "The least direct gap changes by +63 meV when squeezed and by −68 meV when stretched, so its dE/d ln V is −3.28 eV and its dE/dP is 63.4 meV per GPa.", "The remaining notes are on the crystal's structure and ground state.", "The crystal lies 17 meV per atom above another structure of this formula, one from the Materials Project in space group R-3."]}, "run_times": {"this_property": ["r²SCAN relaxation in a fixed cell, 5 runs (8 atoms, 8×8×8 k-mesh): from 5 s (2 steps) to 13 s (1 step) on 16 vCPUs, summing to 54 s.", "r²SCAN single point with band energies, 3 runs (8 atoms, bands at 34 k-points): from 9 s (96 k-points) to 11 s (5×5×5 k-mesh) on 4 vCPUs (Intel Xeon), summing to 30 s.", "Together these used 16 vCPU-minutes."]}}